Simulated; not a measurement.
{"formula": "Ba2GeO4", "space_group": "P2_1/c", "property": "point defect", "of": {"defect": "interstitial H"}, "method": {"name": "DD-RSH-CAM supercell at one k-point, with the atoms held where r²SCAN left them after a search in PBEsol, and corrected for its size", "program": "VASP 6.6.1, with our DFT code for the band gap and the permittivities, and pydefect 0.10.1 for the correction", "known_error": "Hydrogen's levels were 0.13 eV from measured ones on average in eight semiconductors, though in wide gaps it came out deep where a shallow state is also seen."}, "notes": ["Charges from +1 to −1 were calculated, in a supercell of 56 atoms whose images lie 9.7 Å apart. There, at one mean-value k-point, away from Γ, VASP relaxed eleven defect structures with PBEsol, and then, with r²SCAN, the best at each charge that the defect held. A relaxation stops, often at its first step in the second functional, once it is predicted to gain under 4 meV more in the first or 8 meV in the second, and that gain is counted. One that runs out of steps may have up to 50 meV left. The size correction (after Kumagai and Oba) uses a static permittivity of 13 to 21 by axis.", "VASP then ran DD-RSH-CAM on four of the defect's structures and on the perfect cell, with the atoms held. Those are the states that were stable in r²SCAN or might become so, and the hybrid hasn't tested any other charge. The valence-band top is the perfect cell's highest level, moved by r²SCAN's step from its k-point to the true top, and the gap of 7.6 eV is DD-RSH-CAM's by our DFT code. DD-RSH-CAM's share of exact exchange falls from 100% at short range to 29% at long range, which is the inverse of the crystal's electronic permittivity, and is half way between at 0.3 Å.", "Only its likeliest places were calculated, so a lower one may have been missed. Only the nearest neighbours are listed, so longer bonds may be left out.", "In our tests on nine oxides of Zn, Cd or main-group metals, DD-RSH-CAM's gap was always wider than the measured one, by 0.7 eV on average. So this gap may be too wide, and levels may lie nearer one edge or both than is given.", "The remaining notes are on the crystal's structure and ground state.", "The gap in r²SCAN is typically 20 to 30% too narrow, by our tests."], "structure": {"cell": {"a": 6.01, "b": 7.61, "c": 11.832, "beta": 118.13}, "sites": [["Ba", "4e", 0.0355, -0.0012, 0.3028], ["Ba", "4e", 0.3192, 0.658, 0.5793], ["Ge", "4e", 0.336, 0.2209, 0.5805], ["O", "4e", 0.1459, 0.1805, 0.1399], ["O", "4e", 0.231, 0.1826, 0.9269], ["O", "4e", 0.299, 0.5074, 0.073], ["O", "4e", 0.3457, 0.7222, 0.3249]], "relaxed_in": "r²SCAN", "starting_structure": "a calculated one from the Alexandria database"}, "values": {"host_band_gap_eV": 7.56, "stable_charges": [1, -1], "transition_levels": [{"charges": "+1/-1", "above_valence_band_eV": 5.47, "below_conduction_band_eV": 2.09}]}, "ground_state": {"method": "r²SCAN", "program": "our DFT code", "energy_above_hull_meV_per_atom": 0, "magnetic_order": "none"}, "notes_on_the_results": {"notes": ["As the Fermi level rises through the gap, the defect's charge goes from +1 to −1. (+1/−1) lies 5.47 eV above the valence-band top and 2.09 eV below the conduction-band bottom. It takes more than one electron at once (negative U), and there the charge 0 lies 1.06 eV higher.", "Counting from the valence-band top, the study from r²SCAN's energies, in HSE06's gap of 5.8 eV, has (+1/−1) at 4.03 eV. That puts (+1/−1) 1.79 eV below HSE06's conduction-band bottom.", "At a charge of +1, it has 2 O at 1.12 to 1.32 Å. At a charge of −1, it has 1 Ge at 1.66 Å and 1 Ba at 2.34 Å."]}, "run_times": {"this_property": ["Our DFT code, r²SCAN DFPT permittivity and Born charges with their ground state (28 atoms, 24 k-points, further k-points of its own for the field's response): 26 s on 16 vCPUs (AMD EPYC).", "Our DFT code, RPA@r²SCAN dielectric matrix at one q-point with its ground state (28 atoms, 2 k-points, 1,991 empty bands, 150 eV screening cutoff): 1.7 min on 16 vCPUs (Intel Xeon).", "Our DFT code, DD-RSH-CAM single point (28 atoms, 12 k-points): 86 s on 16 vCPUs (Intel Xeon).", "Our DFT code, DD-RSH-CAM's screened stand-in single point with band energies (28 atoms, 12 k-points, bands at 1 k-point): 2.1 min on 16 vCPUs (Intel Xeon).", "Our DFT code, r²SCAN single point (28 atoms, 24 k-points): 15 s on 4 vCPUs (AMD EPYC).", "Our DFT code, HSE06 single point with band energies (28 atoms, 12 k-points, bands at 1 k-point): 2.2 min on 16 vCPUs (AMD EPYC).", "Our DFT code, r²SCAN single point with band energies (28 atoms, 40 k-points, bands at 4 k-points): 11 s on 16 vCPUs (AMD EPYC).", "Our DFT code, r²SCAN DFPT Γ-point phonons, permittivity and Born charges with their ground state (28 atoms, 24 k-points, further k-points of its own for the field's response): 2.0 min on 16 vCPUs (AMD EPYC).", "pydefect, finite-size charge corrections, 19 runs: 2 to 3 s each on 4 vCPUs, summing to 41 s.", "Its runs, timed or not, include those on the perfect crystal, and the semilocal search for the defect's structures."]}}